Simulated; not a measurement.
{"formula": "SrIr2", "space_group": "Fd-3m", "property": "phonon-limited electrical resistivity", "method": {"name": "An attempt at harmonic phonons and their coupling to each spin's electrons by linear response in PBEsol, without spin–orbit coupling", "program": "dft", "known_error": "It leaves out magnons and disorder of the spins, and in our tests it gave 0.24 to 0.79 times the measured resistivities of seven magnets that are ordered at 300 K, and Fe's current a polarisation of 21%, against 77% measured in a film (arXiv:2412.20531)."}, "notes": ["It's in PBEsol since we don't run r²SCAN's linear response on magnets.", "The remaining notes are on the crystal's structure and ground state.", "A real form can lie above another if it is made at high pressure or temperature. DFT can also misrank two forms, as r²SCAN puts rutile above anatase, and hcp Co above bcc."], "caution": "The crystal's structure or ground state is in some doubt; see the notes after the results.", "values": {"resistivity_300K_microohm_cm": null}, "structure": {"origin_choice": 2, "cell": {"a": 7.7}, "sites": [["Sr", "8a", 0.125, 0.125, 0.125], ["Ir", "16d", 0.5, 0.5, 0.5]], "relaxed_in": "r²SCAN", "starting_structure": "a calculated one from the Materials Project"}, "ground_state": {"method": "r²SCAN", "program": "dft", "energy_above_hull_meV_per_atom": 52, "magnetic_order": "ferromagnetic"}, "notes_on_the_results": {"notes": ["No value is given. PBEsol loses its moments, so the response would be of another state than the ground state's. Either state may be the real one.", "The remaining notes are on the crystal's structure and ground state.", "The crystal lies 52 meV per atom above another structure of this formula, one from our own calculations in space group P4_132.", "DFT often gives a metal weak moments that the real one lacks, so this one's may not be real.", "Spin–orbit coupling takes the ground state's density of states at the Fermi level from 0.63 to 0.91 per eV per atom. So large a change may come from a sharp peak, and is then unreliable.", "Spin–orbit coupling takes the ground state's largest spin moment from 0.26 to 0.15 μB."]}, "run_times": {"this_property": ["PBEsol single point, 3 runs (6 atoms): from 6 s (5×5×5 k-mesh, spin-polarised) to 8 s (9×9×9 k-mesh, spin-polarised) on 4 vCPUs (AMD EPYC), summing to 20 s.", "PBEsol relaxation (6 atoms, 7×7×7 k-mesh, 5 steps): 7 s on 4 vCPUs (AMD EPYC).", "Together these used 1.8 vCPU-minutes."]}}